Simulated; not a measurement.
{"formula": "Cu2ZrSeS2", "space_group": "C2/m", "property": "large polarons", "method": {"name": "r²SCAN, by Fröhlich's model and Feynman's solution of it, from the band masses, the Born charges and the vibrations at Γ", "program": "dft", "known_error": "In our tests on six simple semiconductors and halides, the electrons' coupling lay within 20% of the value that follows from measurements in five (listed by Devreese, arXiv:cond-mat/0004497) and was half of it in CuCl (whose measured phonon we took from memory), and holes, edges of d or f bands and compounds of Pb, Bi or Po weren't tested."}, "notes": ["Spin–orbit coupling is left out. Where an edge is made of the levels of Se, other than s levels, it can change that carrier's mass severalfold, and the other values change with the mass.", "Masses are in electron masses, at the polar phonons' energy from each band edge, and α is the Fröhlich coupling. The model leaves out short-range forces, which can trap a carrier whatever its α.", "Here k is in the reciprocal vectors of the cell that is given.", "The remaining notes are on the crystal's structure and ground state.", "r²SCAN puts Cu's and Ag's filled d levels too high, so such a compound's gap is typically 0.6 to 1.1 eV too narrow, and can close."], "caution": "Some of these results are doubtful; see the notes after them.", "structure": {"cell": {"a": 18.874, "b": 3.809, "c": 6.8, "beta": 98.13}, "sites": [["Cu", "4i", 0.0443, 0, 0.1711], ["Cu", "4i", 0.2931, 0, 0.5617], ["Zr", "4i", 0.3563, 0, 0.9635], ["Se", "4i", 0.2463, 0, 0.2177], ["S", "4i", 0.0801, 0, 0.8468], ["S", "4i", 0.4136, 0, 0.6633]], "relaxed_in": "r²SCAN", "starting_structure": "a calculated one from the Open Quantum Materials Database"}, "values": {"electron_frohlich_coupling": 0.717, "electron_polaron_binding_meV": 20, "electron_polaron_mass_m_e": 0.92, "hole_frohlich_coupling": 0.607, "hole_polaron_binding_meV": 17, "hole_polaron_mass_m_e": 0.65, "mean_longitudinal_polar_phonon_meV": 27}, "ground_state": {"method": "r²SCAN", "program": "dft", "energy_above_hull_meV_per_atom": 2, "magnetic_order": "none"}, "notes_on_the_results": {"notes": ["ε∞ is 9.44 and ε₀ is 14.6, and 1/ε∞ − 1/ε₀, as a mean over directions, is 0.0345. The longitudinal polar modes that screen most lie between 16 and 42 meV.", "Electrons, at the zone-boundary point k = (0, 0, 0.5): the conductivity mass is 0.78, and α uses ⟨√m⟩² = 0.90. Summed over the polar modes, α is 0.72, and with a mean phonon of 27 meV the length √(ħ/2mω) is 12.5 Å. The polaron is bound by 19.6 meV, and its mass is 0.92. With the band's anisotropy, the coupling is taken to add to the polaron's mass as α = 0.93 would in a round band. By direction and band, the masses run from about 0.41 to 2.2 or more, so one mass stands for them only roughly. Another valley at the zone-boundary point k = (1, 0, 0), 0.13 eV further from the gap, is left out.", "Holes, at Γ: the conductivity mass is 0.56, and α uses ⟨√m⟩² = 0.67. Summed over the polar modes, α is 0.61, and with a mean phonon of 27 meV the length √(ħ/2mω) is 14.5 Å. The polaron is bound by 16.6 meV, and its mass is 0.65. With the band's anisotropy, the coupling is taken to add to the polaron's mass as α = 0.85 would in a round band. By direction and band, the masses run from about 0.27 to 1.5 or more, so one mass stands for them only roughly. Another valley at a point near k = (0, 0.15, 0), 0.12 eV further from the gap, is left out.", "With so narrow a calculated gap, ε∞ and a light band's mass can be far off, and the polarons' values with them."]}, "run_times": {"this_property": ["r²SCAN DFPT Γ-point phonons, permittivity and Born charges with their ground state (12 atoms, 135 k-points, 600-point k-mesh for the density and further k-points of its own for the field's response): 9.3 min on 16 vCPUs (Intel Xeon).", "r²SCAN single point with band energies, 2 runs (12 atoms, 135 k-points, bands at 105 k-points): 9 to 19 s each on 16 vCPUs.", "r²SCAN single point with band energies, 5 runs (12 atoms, 135 k-points): from 9 s (bands at 5 k-points) to 13 s (bands at 15 k-points) on 4 vCPUs (AMD EPYC), summing to 53 s.", "Together these used 2.7 vCPU-hours."]}}